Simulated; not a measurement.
{"formula": "C16H12Cl2HgN4O2", "space_group": "P-1", "property": "band gap", "method": {"name": "HSE06, without phonons or spin–orbit coupling, but for the values that name the coupling", "program": "dft", "known_error": ""}, "notes": ["The change that spin–orbit coupling makes to the gap is from HSE06 made self-consistent with it.", "Coordinates of k are in the reciprocal axes of the conventional cell."], "caution": "The crystal's structure or ground state is in some doubt; see the notes after the results.", "structure": {"cell": {"a": 3.819, "b": 7.923, "c": 13.275, "alpha": 94.04, "beta": 92.89, "gamma": 98.09}, "sites": [["Hg", "1a", 0, 0, 0], ["C", "2i", 0.1228, 0.5167, 0.2327], ["C", "2i", 0.0763, 0.6661, 0.1898], ["C", "2i", 0.0576, 0.2036, 0.7537], ["C", "2i", -0.0389, 0.5054, 0.6671], ["C", "2i", 0.2406, 0.9383, 0.7429], ["C", "2i", 0.146, 0.2288, 0.6532], ["C", "2i", 0.0956, 0.3799, 0.6099], ["C", "2i", 0.3497, 0.9557, 0.6401], ["O", "2i", 0.494, 0.8458, 0.5924], ["N", "2i", 0.1052, 0.0541, 0.7958], ["N", "2i", 0.2856, 0.1021, 0.5999], ["H", "2i", -0.0816, 0.6228, 0.6344], ["H", "2i", 0.2291, 0.4173, 0.1889], ["H", "2i", 0.1431, 0.6855, 0.1128], ["H", "2i", 0.2836, 0.8219, 0.7771], ["H", "2i", 0.1687, 0.3968, 0.5331], ["H", "2i", 0.3651, 0.1218, 0.5272], ["Cl", "2i", 0.4575, 0.2335, 0.0389]], "relaxed_in": "r²SCAN+rVV10", "starting_structure": "a measured one from the Crystallography Open Database"}, "values": {"band_gap_eV": 2.85, "gap_type": "indirect", "valence_top_at": "zone-boundary point k = (0.5, 0, −0.5)", "conduction_bottom_at": "Γ", "least_direct_gap_eV": 3.48, "least_direct_gap_at": "zone-boundary point k = (0.5, 0, −0.5)", "band_gap_with_spin_orbit_eV": 2.85, "least_direct_gap_with_spin_orbit_eV": 3.48}, "ground_state": {"method": "r²SCAN+rVV10", "program": "dft", "energy_above_hull_meV_per_atom": 230, "band_gap_eV": 2.16, "band_gap_with_spin_orbit_eV": 2.16, "magnetic_order": "none"}, "notes_on_the_results": {"notes": ["The remaining notes are on the crystal's structure and ground state.", "The crystal's relaxation moved far from the starting structure.", "Its volume ends 5% smaller and its cell's b ends 8% shorter than in the measured structure from which it began. The calculation leaves out thermal and zero-point expansion."]}, "run_times": {"this_property": ["HSE06 single point with band energies, 2 runs (37 atoms): 27 s (12 k-points, bands at 1 k-point) and 51 s (24 k-points, bands at 5 k-points) on 16 vCPUs (Intel Xeon).", "HSE06+SOC single point with band energies (37 atoms, 12 k-points, bands at 1 k-point): 2.1 min on 32 vCPUs (Intel Xeon).", "Together these used 87 vCPU-minutes."]}}